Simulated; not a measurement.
{"material": "amorphous SiO₂/largely crystalline HfO₂ with an oxide layer of 75% Mg and 25% B", "family": "dipole layers between amorphous silica and largely crystalline hafnia", "design": {"dopant": "Mg", "codopant": "B", "share": 25}, "added_cations_1e14_per_cm2": {"B": 1.81, "Mg": 5.44}, "method": "Learned potentials made this structure. NEP89 quenched the two films, and PET-MAD relaxed them, and then, with every mass set to 25 u, melted the middle of the stack at 5000 K, held it at 3200 K for 4.5 ps, cooled it to 1400 K in 9 ps and then to 100 K, and relaxed it. r²SCAN at 500 eV (PAW, Γ point, dipole correction) then relaxed it for up to 12 steps, towards 0.12 eV/Å. Atoms tagged 0 stayed where the potentials put them, and those tagged 2 moved as one body. The undoped stacks' and crystalline oxides' values were calculated beforehand in the DFT code, with the same PAW files. A threshold shift is the vacuum step of a blank, which is the same stack with a layer of HfO₂, less this stack's.", "check_against_measurements": "This method missed its check: for six elements, differences between mean shifts were 0.32 V off, where 0.25 was allowed and predicting no change gives 0.44. That supports a large change's direction, and not its size. The other quantities are unchecked.", "limits": "There is no silicon channel, gate metal or fixed charge, and the layer was put at the interface by hand. The potentials have no explicit long-range electrostatics. PET-MAD's energies favour large dipoles more than r²SCAN's do, so it probably exaggerates differences between layers. The slab's free faces can set its gap. The melt's height is fixed by an assumed volume for each oxide, which the added thickness mostly repeats.", "note": "This is one small glass. Its step scatters from glass to glass by 0.6 to 1.2 V, depending on the layer, so only the mean of many is a prediction. A state's shares are as the DFT code divides it among the atoms, and another division would give other shares.", "zero_of_the_shifts": "The blank only adds HfO₂ to HfO₂, which should shift nothing, yet its vacuum step lies 0.26 ± 0.05 V from that of the stack with no layer, for an unknown cause. So the zero of these shifts is unsure by about that much, and those from the blank were mostly more negative than the measured ones. This layer's mean shift is negative from the blank and positive from the stack with no layer, so the calculation doesn't show which way it moves a threshold.", "threshold_shift_of_all_cells_V": {"mean": -0.248, "standard_error": 0.075, "cells": 127, "mean_from_the_stack_with_no_layer": 0.017}, "r2SCAN": {"vacuum_step_hafnia_less_silica_eV": -1.039, "slab_gap_eV": 4.267, "highest_filled_state_shares": {"O": 0.95, "Si": 0.0, "Hf": 0.04, "B": 0.0, "Mg": 0.01}, "lowest_empty_state_shares": {"O": 0.4, "Si": 0.0, "Hf": 0.59, "B": 0.0, "Mg": 0.0}, "threshold_shift_V": -0.569, "largest_force_left_eV_per_angstrom": 0.133, "dopants": {"B": {"effective_coordination_number": 2.99, "oxygen_bond_angstrom": 1.378, "share_of_its_oxygens_on_Si": 0.0, "share_of_its_oxygens_on_Hf": 0.83}, "Mg": {"effective_coordination_number": 4.54, "oxygen_bond_angstrom": 2.044, "share_of_its_oxygens_on_Si": 0.35, "share_of_its_oxygens_on_Hf": 0.77}}, "Si_O_Si_bridges": 42, "oxygens_on_one_Si": 12, "O_O_bonds": 0}, "structure_from_the_learned_potentials": {"cell_angstrom": [10.5, 10.5, 28.0], "elements": "O O O Si O Si O Si O O O Si Si O Si O Si O O Si O O O Si Si O O O Si Si O Si O Si O Si O Si O Si O O Si O Si O O O O Si O O O O O O O O O O Si O Si O Si O O O O O Si O Hf Hf O Hf O O O O O O Hf O Hf Hf O Hf O Hf O O O O O Hf Hf Hf O O Hf O Hf O O O O Hf Hf O O O Hf O O O Hf O O Hf O O O Hf O O O O O O Hf O Hf O O O Hf O O Hf O O Hf O O B Mg O Mg Mg O O Mg O Mg O Mg O B O O", "tags": "11101001101000111110100100000011100101010110010010110101001111001000111022211212212212111122111211121212112121212212112221222121211121221212122111111111111111111", "positions_angstrom": [[2.456, 6.035, 10.052], [3.436, 1.82, 11.617], [4.67, 0.224, 9.909], [3.048, 6.274, 8.54], [5.522, 5.567, 9.666], [3.704, 4.766, 6.075], [3.866, 1.414, 7.585], [3.538, 0.299, 11.064], [2.037, 7.913, 15.38], [5.513, 8.206, 5.46], [6.417, 5.26, 12.112], [8.765, 9.824, 6.393], [5.03, 0.634, 8.402], [2.208, 0.648, 5.636], [5.323, 9.681, 13.478], [7.732, 9.876, 10.933], [5.613, 7.054, 9.067], [8.679, 5.365, 16.282], [8.63, 1.513, 9.884], [8.962, 6.721, 6.584], [8.523, 7.527, 11.861], [8.94, 5.704, 7.864], [10.147, 10.12, 5.548], [2.416, 5.855, 11.667], [7.987, 1.631, 8.379], [7.657, 6.452, 5.613], [0.04, 3.918, 9.021], [5.44, 9.821, 7.51], [5.764, 9.775, 5.903], [8.961, 4.293, 8.66], [6.207, 0.361, 14.097], [7.244, 8.434, 11.399], [0.968, 1.525, 9.065], [3.611, 1.467, 5.985], [2.461, 5.691, 5.472], [8.899, 6.82, 13.276], [8.666, 0.412, 7.582], [9.108, 0.16, 10.66], [1.766, 6.825, 7.718], [1.044, 10.419, 9.178], [6.324, 6.992, 7.657], [7.896, 4.381, 9.951], [3.765, 3.283, 10.973], [6.371, 1.542, 8.452], [6.106, 6.777, 6.052], [10.125, 2.032, 13.899], [8.414, 3.063, 7.73], [5.112, 5.533, 5.649], [8.866, 5.177, 13.286], [1.471, 6.856, 6.11], [6.443, 7.9, 10.122], [10.161, 9.817, 9.76], [4.819, 0.511, 5.308], [3.109, 7.07, 12.509], [8.879, 8.308, 6.989], [5.362, 3.294, 10.626], [3.632, 4.993, 7.695], [3.628, 3.132, 5.662], [2.225, 10.15, 10.325], [0.544, 2.921, 11.377], [10.297, 0.426, 13.593], [7.7, 7.154, 14.332], [1.202, 9.896, 6.055], [1.726, 8.403, 5.575], [6.4, 4.601, 10.647], [1.096, 9.805, 7.659], [4.09, 7.516, 8.738], [7.354, 10.024, 5.576], [4.001, 9.982, 12.431], [2.625, 3.384, 9.804], [1.036, 2.944, 9.852], [10.402, 6.494, 5.842], [4.117, 9.312, 22.258], [9.374, 9.307, 22.27], [5.264, 0.559, 22.692], [3.201, 9.65, 18.55], [4.508, 8.812, 14.604], [0.338, 2.307, 20.873], [1.767, 4.113, 19.076], [5.589, 5.811, 20.873], [5.26, 4.062, 22.687], [4.937, 8.942, 17.772], [4.113, 5.808, 22.257], [8.12, 2.307, 20.687], [6.936, 9.07, 18.226], [1.455, 0.559, 21.155], [9.387, 2.051, 16.499], [8.722, 8.438, 15.74], [6.823, 7.637, 16.554], [10.427, 3.893, 16.682], [0.341, 9.309, 20.875], [8.115, 5.811, 20.686], [8.877, 7.821, 17.889], [9.203, 3.988, 18.394], [4.491, 3.561, 18.049], [1.45, 7.558, 21.151], [10.419, 3.846, 13.032], [2.675, 2.376, 18.521], [6.211, 5.101, 17.052], [2.824, 0.564, 22.631], [7.66, 1.331, 15.318], [0.017, 7.553, 22.685], [2.22, 6.008, 18.446], [5.26, 7.559, 22.688], [7.68, 9.987, 16.552], [6.88, 0.526, 19.105], [8.078, 0.559, 22.648], [4.911, 7.433, 16.091], [4.114, 2.308, 22.26], [4.082, 0.904, 18.419], [2.863, 5.805, 20.668], [3.726, 6.496, 17.386], [1.451, 4.057, 21.153], [2.869, 9.32, 20.67], [6.943, 2.025, 17.085], [5.595, 9.312, 20.878], [8.488, 1.956, 18.451], [1.2, 10.218, 13.855], [2.82, 4.06, 22.626], [9.372, 2.305, 22.27], [0.335, 5.806, 20.87], [1.564, 7.857, 18.995], [8.075, 7.56, 22.643], [6.705, 4.06, 21.169], [0.017, 4.056, 22.688], [1.69, 0.581, 19.054], [2.867, 2.307, 20.669], [1.414, 2.468, 17.004], [2.821, 7.561, 22.62], [6.151, 8.559, 12.6], [7.947, 5.81, 18.195], [6.607, 4.051, 19.025], [9.369, 5.805, 22.269], [9.072, 10.274, 14.542], [8.074, 4.058, 22.643], [8.124, 9.317, 20.687], [7.151, 5.095, 14.937], [0.021, 0.556, 22.69], [0.148, 9.07, 16.489], [6.709, 0.56, 21.172], [6.732, 7.275, 19.124], [5.594, 2.309, 20.879], [6.704, 7.56, 21.17], [2.283, 9.821, 16.784], [0.881, 5.71, 17.049], [5.665, 4.27, 18.003], [2.566, 8.804, 13.606], [3.512, 4.593, 11.965], [0.944, 6.323, 15.083], [4.886, 6.179, 12.84], [5.271, 5.963, 14.735], [10.094, 7.452, 14.18], [5.636, 1.921, 18.508], [7.287, 3.187, 14.616], [10.265, 9.012, 18.732], [9.828, 0.357, 12.051], [0.42, 0.698, 16.968], [1.005, 5.469, 12.321], [1.484, 8.893, 16.139], [0.597, 4.404, 14.831], [9.635, 0.384, 18.523]]}, "structure_after_r2SCAN": {"cell_angstrom": [10.5, 10.5, 28.0], "elements": "O O O Si O Si O Si O O O Si Si O Si O Si O O Si O O O Si Si O O O Si Si O Si O Si O Si O Si O Si O O Si O Si O O O O Si O O O O O O O O O O Si O Si O Si O O O O O Si O Hf Hf O Hf O O O O O O Hf O Hf Hf O Hf O Hf O O O O O Hf Hf Hf O O Hf O Hf O O O O Hf Hf O O O Hf O O O Hf O O Hf O O O Hf O O O O O O Hf O Hf O O O Hf O O Hf O O Hf O O B Mg O Mg Mg O O Mg O Mg O Mg O B O O", "tags": "11101001101000111110100100000011100101010110010010110101001111001000111022211212212212111122111211121212112121212212112221222121211121221212122111111111111111111", "positions_angstrom": [[2.408, 5.963, 10.005], [3.486, 1.828, 11.54], [4.65, 0.191, 9.884], [3.048, 6.274, 8.54], [5.654, 5.905, 10.009], [3.704, 4.766, 6.075], [3.866, 1.414, 7.585], [3.493, 0.3, 11.003], [1.918, 7.657, 15.017], [5.513, 8.206, 5.46], [6.408, 5.013, 12.236], [8.765, 9.824, 6.393], [5.03, 0.634, 8.402], [2.208, 0.648, 5.636], [5.263, 9.553, 13.297], [7.821, 9.954, 11.219], [5.644, 7.214, 9.061], [8.557, 5.165, 15.901], [8.621, 1.489, 9.893], [8.962, 6.721, 6.584], [8.387, 7.383, 11.532], [8.94, 5.704, 7.864], [10.147, 10.12, 5.548], [2.401, 5.794, 11.628], [7.987, 1.631, 8.379], [7.657, 6.452, 5.613], [0.04, 3.918, 9.021], [5.44, 9.821, 7.51], [5.764, 9.775, 5.903], [8.961, 4.293, 8.66], [6.211, 0.212, 13.802], [7.218, 8.479, 11.243], [0.888, 1.5, 8.984], [3.611, 1.467, 5.985], [2.461, 5.691, 5.472], [8.825, 6.683, 12.945], [8.666, 0.412, 7.582], [9.156, 0.128, 10.622], [1.766, 6.825, 7.718], [0.981, 10.399, 9.148], [6.324, 6.992, 7.657], [7.884, 4.389, 9.937], [3.764, 3.282, 10.856], [6.371, 1.542, 8.452], [6.106, 6.777, 6.052], [9.677, 1.799, 13.642], [8.414, 3.063, 7.73], [5.112, 5.533, 5.649], [8.864, 5.052, 12.905], [1.471, 6.856, 6.11], [6.513, 8.324, 9.808], [10.064, 9.748, 9.605], [4.819, 0.511, 5.308], [3.098, 7.072, 12.34], [8.879, 8.308, 6.989], [5.331, 3.397, 10.4], [3.632, 4.993, 7.695], [3.628, 3.132, 5.662], [2.167, 10.169, 10.282], [0.661, 2.821, 11.311], [10.258, 0.245, 13.422], [7.61, 6.987, 13.978], [1.202, 9.896, 6.055], [1.726, 8.403, 5.575], [6.424, 4.608, 10.678], [1.096, 9.805, 7.659], [4.09, 7.516, 8.738], [7.354, 10.024, 5.576], [3.918, 9.937, 12.334], [2.642, 3.316, 9.668], [1.059, 2.903, 9.765], [10.402, 6.494, 5.842], [3.937, 9.067, 21.859], [9.194, 9.062, 21.871], [5.084, 0.314, 22.293], [3.15, 9.381, 18.199], [4.48, 8.682, 14.42], [0.158, 2.062, 20.474], [1.529, 3.858, 18.622], [5.409, 5.566, 20.474], [5.08, 3.817, 22.288], [4.933, 8.785, 17.44], [3.933, 5.563, 21.858], [7.94, 2.062, 20.288], [6.948, 8.874, 17.908], [1.275, 0.314, 20.756], [9.394, 1.822, 16.23], [8.67, 8.17, 15.448], [6.801, 7.354, 16.263], [10.432, 3.683, 16.518], [0.161, 9.064, 20.476], [7.935, 5.566, 20.287], [8.806, 7.575, 17.598], [9.067, 3.782, 18.062], [4.361, 3.299, 17.618], [1.27, 7.313, 20.752], [10.272, 3.628, 12.867], [2.59, 2.131, 18.146], [6.047, 4.873, 16.648], [2.644, 0.319, 22.231], [7.751, 1.188, 14.904], [-0.163, 7.308, 22.286], [2.095, 5.786, 18.076], [5.08, 7.314, 22.289], [7.65, 9.739, 16.2], [6.743, 0.329, 18.703], [7.898, 0.314, 22.249], [4.872, 7.24, 15.866], [3.934, 2.063, 21.86], [3.964, 0.654, 18.052], [2.683, 5.56, 20.269], [3.659, 6.35, 17.165], [1.271, 3.812, 20.753], [2.689, 9.075, 20.271], [6.931, 1.825, 16.65], [5.415, 9.067, 20.479], [8.379, 1.714, 18.1], [1.189, 10.235, 13.892], [2.64, 3.815, 22.227], [9.192, 2.06, 21.87], [0.155, 5.561, 20.47], [1.421, 7.601, 18.626], [7.895, 7.314, 22.244], [6.525, 3.814, 20.77], [-0.163, 3.811, 22.288], [1.567, 0.321, 18.637], [2.687, 2.062, 20.27], [1.394, 2.196, 16.609], [2.641, 7.316, 22.221], [5.998, 8.384, 12.34], [7.78, 5.598, 17.78], [6.452, 3.842, 18.627], [9.189, 5.56, 21.87], [9.018, 9.958, 14.169], [7.894, 3.813, 22.244], [7.944, 9.072, 20.288], [7.006, 4.906, 14.503], [-0.159, 0.311, 22.291], [0.08, 8.826, 16.209], [6.529, 0.315, 20.773], [6.579, 7.053, 18.742], [5.414, 2.064, 20.48], [6.524, 7.315, 20.771], [2.262, 9.489, 16.451], [0.837, 5.539, 16.612], [5.526, 4.036, 17.6], [2.532, 8.755, 13.463], [3.511, 4.555, 11.858], [0.918, 6.029, 14.54], [4.956, 6.357, 12.581], [5.153, 5.863, 14.441], [10.019, 7.295, 13.843], [5.523, 1.616, 17.889], [7.248, 3.004, 14.234], [10.204, 8.765, 18.349], [10.206, 0.228, 11.811], [0.391, 0.444, 16.684], [1.046, 5.38, 12.391], [1.398, 8.611, 15.824], [0.501, 4.046, 14.596], [9.491, 0.116, 18.209]]}, "run_times": ["melt and quench of 2 cells with the learned potential PET-MAD, 64 runs (161 atoms): 2,740 to 5,607 s each on 4 vCPUs (AMD EPYC, Intel Xeon).", "r²SCAN relaxation, 128 runs (161 atoms): 110 to 922 s each on 16 vCPUs (AMD EPYC, Intel Xeon).", "HSE06 single point, 4 runs (161 atoms): 529 to 701 s each on 16 vCPUs (AMD EPYC, Intel Xeon)."]}